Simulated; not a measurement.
{"material": "amorphous SiO₂/largely crystalline HfO₂ with an oxide layer of 75% Lu and 25% P", "family": "dipole layers between amorphous silica and largely crystalline hafnia", "design": {"dopant": "Lu", "codopant": "P", "share": 25}, "added_cations_1e14_per_cm2": {"Lu": 5.44, "P": 1.81}, "method": "Learned potentials made this structure. NEP89 quenched the two films, and PET-MAD relaxed them, and then, with every mass set to 25 u, melted the middle of the stack at 5000 K, held it at 3200 K for 4.5 ps, cooled it to 1400 K in 9 ps and then to 100 K, and relaxed it. r²SCAN at 500 eV (PAW, Γ point, dipole correction) then relaxed it for up to 12 steps, towards 0.12 eV/Å. Atoms tagged 0 stayed where the potentials put them, and those tagged 2 moved as one body. The undoped stacks' and crystalline oxides' values were calculated beforehand in the DFT code, with the same PAW files. A threshold shift is the vacuum step of a blank, which is the same stack with a layer of HfO₂, less this stack's. In trials with P alone, no chain of bonds joined the silica to the hafnia in 3 of 16 cells. The shift of such a cell is that of two separate faces with the oxide between them, and not of a bonded gate stack.", "check_against_measurements": "This method missed its check: for six elements, differences between mean shifts were 0.32 V off, where 0.25 was allowed and predicting no change gives 0.44. That supports a large change's direction, and not its size. The other quantities are unchecked. No measured shift was compared for Lu. No measured shift was compared for P.", "limits": "There is no silicon channel, gate metal or fixed charge, and the layer was put at the interface by hand. The potentials have no explicit long-range electrostatics. PET-MAD's energies favour large dipoles more than r²SCAN's do, so it probably exaggerates differences between layers. The slab's free faces can set its gap. The melt's height is fixed by an assumed volume for each oxide, which the added thickness mostly repeats.", "note": "This is one small glass. Its step scatters from glass to glass by 0.6 to 1.2 V, depending on the layer, so only the mean of many is a prediction. A state's shares are as the DFT code divides it among the atoms, and another division would give other shares.", "zero_of_the_shifts": "The blank only adds HfO₂ to HfO₂, which should shift nothing, yet its vacuum step lies 0.26 ± 0.05 V from that of the stack with no layer, for an unknown cause. So the zero of these shifts is unsure by about that much, and those from the blank were mostly more negative than the measured ones.", "threshold_shift_of_all_cells_V": {"mean": -0.301, "standard_error": 0.088, "cells": 125, "mean_from_the_stack_with_no_layer": -0.046}, "r2SCAN": {"vacuum_step_hafnia_less_silica_eV": -2.452, "slab_gap_eV": 3.023, "highest_filled_state_shares": {"O": 0.81, "Si": 0.03, "Hf": 0.0, "P": 0.0, "Lu": 0.16}, "lowest_empty_state_shares": {"O": 0.4, "Si": 0.0, "Hf": 0.6, "P": 0.0, "Lu": 0.0}, "threshold_shift_V": 0.952, "largest_force_left_eV_per_angstrom": 0.067, "dopants": {"Lu": {"effective_coordination_number": 4.97, "oxygen_bond_angstrom": 2.17, "share_of_its_oxygens_on_Si": 0.62, "share_of_its_oxygens_on_Hf": 0.46}, "P": {"effective_coordination_number": 3.95, "oxygen_bond_angstrom": 1.535, "share_of_its_oxygens_on_Si": 0.38, "share_of_its_oxygens_on_Hf": 0.38}}, "Si_O_Si_bridges": 37, "oxygens_on_one_Si": 22, "O_O_bonds": 0}, "structure_from_the_learned_potentials": {"cell_angstrom": [10.5, 10.5, 29.0], "elements": "O Si O O O O Si O O O Si O O O Si O O Si O Si O Si O O O Si O Si Si O Si Si O O O O Si O O O O O Si O O O O O Si Si Si Si O O O O O O O O Si O O Si Si Si O O Si O Si O O Hf O Hf Hf Hf Hf O Hf O Hf Hf O O Hf O Hf O Hf O Hf O O Hf O O O Hf O Hf O O O O O O O O O O Hf O O O O O O O O O O O Hf Hf Hf O Hf O O Hf O O O O Hf O Hf O Hf O O O P O Lu O Lu O O P Lu O O O O O O O Lu O O O Lu Lu", "tags": "0101000010011010010001010111010000100011110111101101010110111110100100111122112212211212121122221111122122211221212221111222122111121211122221211111111111111111111111", "positions_angstrom": [[2.121, 7.28, 5.024], [6.595, 9.23, 9.637], [10.264, 1.556, 7.758], [7.077, 0.304, 9.83], [2.691, 8.242, 7.513], [8.355, 8.876, 6.578], [4.831, 10.38, 5.907], [0.05, 10.174, 5.798], [9.371, 9.981, 14.658], [6.27, 8.581, 8.146], [0.687, 0.964, 6.535], [2.542, 9.09, 10.815], [1.39, 2.531, 9.792], [10.127, 7.461, 5.395], [2.618, 7.534, 10.519], [0.096, 8.623, 7.81], [5.405, 4.219, 6.173], [4.895, 5.91, 9.88], [1.073, 3.748, 7.363], [0.381, 2.865, 8.518], [3.674, 9.359, 5.329], [7.333, 2.839, 16.301], [3.021, 3.514, 5.5], [8.405, 0.33, 12.187], [0.8, 4.905, 5.04], [7.34, 1.097, 11.237], [8.795, 5.088, 11.12], [7.0, 5.505, 15.1], [0.868, 6.426, 5.607], [7.713, 2.609, 10.819], [1.425, 3.586, 5.788], [3.498, 0.993, 8.13], [4.831, 1.484, 5.433], [4.603, 10.494, 7.5], [7.662, 8.3, 10.31], [6.742, 6.724, 6.416], [9.913, 8.779, 6.348], [4.023, 2.496, 7.732], [3.481, 0.766, 9.724], [2.009, 2.244, 12.605], [0.096, 5.78, 14.518], [6.864, 3.882, 15.146], [6.857, 8.356, 6.66], [3.921, 7.188, 9.668], [3.772, 4.778, 10.448], [9.607, 3.596, 9.175], [5.946, 6.069, 11.015], [1.055, 6.288, 7.226], [5.049, 0.563, 13.289], [8.996, 3.597, 10.696], [1.317, 7.613, 8.116], [0.955, 5.629, 15.824], [0.813, 2.128, 5.385], [9.086, 8.273, 12.771], [2.126, 0.716, 7.277], [4.231, 1.51, 14.329], [8.097, 5.872, 16.274], [6.137, 9.443, 5.664], [6.686, 1.326, 16.133], [1.312, 7.176, 9.66], [3.805, 10.096, 10.788], [4.284, 3.519, 16.356], [4.122, 10.299, 16.659], [5.452, 5.758, 6.787], [9.432, 9.862, 12.988], [3.242, 7.932, 5.995], [4.287, 6.706, 6.18], [5.171, 9.335, 10.482], [4.372, 2.923, 6.189], [5.309, 5.519, 8.393], [1.165, 2.881, 11.393], [5.529, 6.223, 15.388], [2.517, 5.257, 15.488], [6.601, 2.917, 19.79], [2.544, 3.382, 21.955], [4.294, 4.796, 22.441], [4.094, 5.473, 16.802], [10.011, 1.213, 19.757], [4.294, 10.043, 22.455], [6.048, 5.908, 22.161], [5.772, 6.177, 19.938], [9.543, 3.378, 21.959], [0.794, 4.793, 22.441], [2.685, 8.64, 19.882], [2.73, 5.168, 18.322], [2.544, 0.656, 22.159], [9.46, 8.344, 19.863], [4.293, 8.669, 23.926], [2.652, 3.674, 19.736], [7.79, 3.42, 23.914], [4.866, 1.677, 17.282], [3.731, 2.34, 18.742], [9.545, 2.127, 23.543], [2.543, 8.63, 21.971], [4.29, 3.424, 23.912], [0.795, 10.041, 22.455], [2.068, 9.502, 15.464], [7.21, 7.631, 19.777], [7.652, 8.341, 15.862], [0.292, 2.426, 16.933], [0.812, 6.894, 16.83], [7.796, 4.794, 22.445], [0.794, 6.228, 23.972], [8.041, 9.987, 20.332], [4.294, 0.985, 23.972], [6.041, 3.383, 21.957], [6.042, 8.631, 21.972], [6.199, 8.911, 17.769], [7.276, 4.762, 20.241], [0.795, 0.984, 23.973], [0.797, 3.422, 23.912], [9.233, 6.479, 18.879], [2.544, 7.375, 23.55], [0.934, 2.438, 18.985], [7.8, 6.227, 23.975], [9.544, 0.65, 22.164], [6.046, 0.656, 22.161], [0.958, 4.743, 20.282], [5.984, 0.987, 18.911], [8.983, 8.867, 18.009], [0.531, 10.008, 20.308], [9.545, 5.906, 22.157], [9.542, 8.627, 21.97], [4.294, 6.229, 23.97], [7.658, 7.279, 17.671], [7.793, 10.041, 22.457], [6.044, 2.132, 23.542], [0.447, 4.446, 16.948], [0.613, 5.886, 18.639], [9.848, 0.805, 17.839], [2.718, 6.613, 11.88], [2.545, 2.132, 23.541], [4.174, 7.408, 19.816], [2.543, 5.908, 22.156], [5.794, 6.041, 17.97], [0.929, 7.539, 19.753], [6.117, 9.574, 19.635], [7.794, 0.982, 23.976], [9.546, 7.374, 23.55], [0.794, 8.669, 23.926], [6.046, 7.377, 23.552], [4.443, 4.572, 20.344], [7.789, 8.668, 23.928], [8.921, 2.586, 16.237], [2.939, 9.239, 16.666], [3.716, 4.591, 12.958], [7.798, 6.751, 11.643], [1.591, 4.491, 11.534], [5.556, 8.535, 15.622], [6.005, 1.252, 12.188], [8.318, 2.183, 19.913], [2.992, 5.076, 11.748], [9.237, 7.392, 14.661], [6.592, 3.231, 17.74], [5.652, 9.774, 14.008], [7.609, 6.214, 13.795], [3.654, 7.853, 16.543], [4.217, 9.959, 20.348], [0.445, 10.215, 12.617], [10.093, 2.832, 11.663], [3.068, 3.276, 14.484], [3.738, 0.067, 12.36], [2.264, 9.366, 18.022], [1.502, 2.006, 15.455], [8.397, 10.356, 16.458], [1.919, 0.418, 13.78]]}, "structure_after_r2SCAN": {"cell_angstrom": [10.5, 10.5, 29.0], "elements": "O Si O O O O Si O O O Si O O O Si O O Si O Si O Si O O O Si O Si Si O Si Si O O O O Si O O O O O Si O O O O O Si Si Si Si O O O O O O O O Si O O Si Si Si O O Si O Si O O Hf O Hf Hf Hf Hf O Hf O Hf Hf O O Hf O Hf O Hf O Hf O O Hf O O O Hf O Hf O O O O O O O O O O Hf O O O O O O O O O O O Hf Hf Hf O Hf O O Hf O O O O Hf O Hf O Hf O O O P O Lu O Lu O O P Lu O O O O O O O Lu O O O Lu Lu", "tags": "0101000010011010010001010111010000100011110111101101010110111110100100111122112212211212121122221111122122211221212221111222122111121211122221211111111111111111111111", "positions_angstrom": [[2.121, 7.28, 5.024], [6.612, 9.28, 9.602], [10.264, 1.556, 7.758], [7.039, 0.37, 9.787], [2.691, 8.242, 7.513], [8.355, 8.876, 6.578], [4.831, 10.38, 5.907], [0.05, 10.174, 5.798], [9.488, 9.951, 14.52], [6.27, 8.581, 8.146], [0.687, 0.964, 6.535], [2.582, 9.099, 10.87], [1.409, 2.526, 9.777], [10.127, 7.461, 5.395], [2.63, 7.555, 10.519], [0.096, 8.623, 7.81], [5.405, 4.219, 6.173], [4.903, 5.95, 9.858], [1.073, 3.748, 7.363], [0.381, 2.865, 8.518], [3.674, 9.359, 5.329], [7.443, 2.813, 16.066], [3.021, 3.514, 5.5], [8.391, 0.33, 12.133], [0.8, 4.905, 5.04], [7.338, 1.134, 11.197], [8.864, 5.101, 11.114], [7.072, 5.453, 14.914], [0.868, 6.426, 5.607], [7.744, 2.642, 10.823], [1.425, 3.586, 5.788], [3.498, 0.993, 8.13], [4.831, 1.484, 5.433], [4.603, 10.494, 7.5], [7.74, 8.397, 10.234], [6.742, 6.724, 6.416], [9.913, 8.779, 6.348], [4.023, 2.496, 7.732], [3.496, 0.762, 9.729], [2.077, 2.235, 12.561], [0.178, 5.767, 14.382], [6.957, 3.828, 14.892], [6.857, 8.356, 6.66], [3.925, 7.223, 9.657], [3.786, 4.809, 10.406], [9.62, 3.599, 9.18], [5.961, 6.13, 10.986], [1.055, 6.288, 7.226], [5.122, 0.567, 13.276], [9.038, 3.602, 10.704], [1.317, 7.613, 8.116], [1.025, 5.582, 15.692], [0.813, 2.128, 5.385], [9.198, 8.28, 12.625], [2.126, 0.716, 7.277], [4.36, 1.483, 14.395], [8.147, 5.778, 16.12], [6.137, 9.443, 5.664], [6.782, 1.301, 15.927], [1.318, 7.206, 9.671], [3.845, 10.102, 10.791], [4.387, 3.496, 16.195], [4.179, 10.192, 16.489], [5.452, 5.758, 6.787], [9.483, 9.875, 12.84], [3.242, 7.932, 5.995], [4.287, 6.706, 6.18], [5.211, 9.341, 10.499], [4.372, 2.923, 6.189], [5.309, 5.519, 8.393], [1.204, 2.884, 11.367], [5.598, 6.142, 15.233], [2.576, 5.184, 15.364], [6.619, 2.902, 19.527], [2.61, 3.308, 21.767], [4.36, 4.722, 22.253], [4.167, 5.434, 16.66], [10.015, 1.165, 19.607], [4.36, 9.97, 22.266], [6.114, 5.834, 21.973], [5.828, 6.16, 19.782], [9.609, 3.305, 21.771], [0.86, 4.72, 22.253], [2.744, 8.607, 19.694], [2.792, 5.065, 18.161], [2.61, 0.582, 21.97], [9.534, 8.284, 19.673], [4.359, 8.596, 23.738], [2.742, 3.574, 19.543], [7.856, 3.347, 23.726], [4.932, 1.617, 16.964], [3.912, 2.307, 18.543], [9.611, 2.054, 23.355], [2.609, 8.556, 21.783], [4.356, 3.35, 23.724], [0.861, 9.968, 22.266], [2.142, 9.379, 15.273], [7.285, 7.588, 19.6], [7.727, 8.274, 15.698], [0.341, 2.379, 16.79], [0.92, 6.841, 16.705], [7.862, 4.72, 22.256], [0.859, 6.154, 23.784], [8.127, 9.951, 20.141], [4.36, 0.911, 23.783], [6.107, 3.31, 21.769], [6.107, 8.558, 21.783], [6.258, 8.83, 17.58], [7.322, 4.716, 20.05], [0.86, 0.91, 23.785], [0.863, 3.349, 23.724], [9.305, 6.417, 18.706], [2.61, 7.301, 23.362], [0.998, 2.356, 18.827], [7.865, 6.154, 23.787], [9.61, 0.577, 21.975], [6.112, 0.583, 21.973], [1.035, 4.655, 20.114], [6.088, 0.92, 18.621], [9.046, 8.812, 17.837], [0.59, 9.964, 20.127], [9.611, 5.832, 21.969], [9.608, 8.554, 21.782], [4.36, 6.155, 23.782], [7.733, 7.19, 17.506], [7.858, 9.968, 22.268], [6.11, 2.058, 23.354], [0.498, 4.397, 16.797], [0.688, 5.818, 18.502], [9.834, 0.792, 17.694], [2.734, 6.619, 11.874], [2.611, 2.059, 23.352], [4.183, 7.33, 19.617], [2.609, 5.834, 21.968], [5.866, 5.98, 17.826], [1.008, 7.474, 19.594], [6.203, 9.573, 19.407], [7.86, 0.909, 23.788], [9.612, 7.3, 23.362], [0.86, 8.596, 23.738], [6.112, 7.303, 23.364], [4.515, 4.518, 20.167], [7.855, 8.594, 23.74], [9.026, 2.557, 15.996], [2.998, 9.141, 16.489], [3.78, 4.595, 12.902], [7.856, 6.796, 11.52], [1.626, 4.491, 11.527], [5.624, 8.432, 15.453], [6.028, 1.311, 12.177], [8.317, 2.141, 19.774], [3.025, 5.088, 11.715], [9.337, 7.384, 14.502], [6.74, 3.224, 17.507], [5.763, 9.755, 13.916], [7.679, 6.234, 13.656], [3.714, 7.753, 16.405], [4.298, 9.905, 20.151], [0.466, 10.285, 12.416], [10.139, 2.842, 11.673], [3.116, 3.231, 14.366], [3.794, 0.09, 12.371], [2.295, 9.305, 17.829], [1.584, 1.917, 15.366], [8.447, 10.296, 16.301], [1.913, 0.364, 13.674]]}, "run_times": ["melt and quench of 2 cells with the learned potential PET-MAD, 64 runs (166 atoms): 4,031 to 7,036 s each on 4 vCPUs (AMD EPYC).", "r²SCAN relaxation, 126 runs (166 atoms): 109 to 1,159 s each on 16 vCPUs (AMD EPYC, Intel Xeon).", "HSE06 single point, 4 runs (166 atoms): 487 to 1,197 s each on 16 vCPUs (AMD EPYC, Intel Xeon)."]}